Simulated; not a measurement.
{"material": "amorphous Si₀.₈Zr₀.₂O₂ on monolayer WS₂", "family": "amorphous insulators on monolayer channels", "design": {"channel": "WS2", "host": "Si", "guest": "Zr", "share": 0.2, "nitrogen": 0}, "what": "band alignment of amorphous Si₀.₈Zr₀.₂O₂ and monolayer WS₂, as the mean of 16 stacks", "method": "A stack is periodic, with one perfect trigonal prismatic sheet of 12 formula units between the two faces of a film of the insulator. The film was melted and quenched alone by the learned potential PET-MAD, with every mass set to 25 u, and four hydrogens on each face, which extra anions balance (two H₂O in an oxide). Restraints kept it within 21 Å, the anions apart, and each hydrogen on an anion near its face. That potential, with D3's dispersion, laid the sheet on the film and set the stack's height. Then r²SCAN+rVV10 relaxed its atoms for up to about eight steps at Γ, and r²SCAN at one other k-point lined up the sheet and the film's middle by the potentials at their atoms. The insulator's edges are medians over 6 cells of the glass alone, which PET-MAD quenched and r²SCAN relaxed. They are from PBE0 with 1/ε∞ of exact exchange, in one snapshot of PET-MAD's zero-point and 300 K vibrations. The sheet is cut from the 2H crystal, as r²SCAN+rVV10 relaxes that. Its edges are the free sheet's in HSE06, each moved as spin–orbit coupling moves r²SCAN's. The code is our DFT code, but for the crystal, the spin–orbit shifts and the glass's ε∞, which are VASP's. The optical permittivity is from r²SCAN in VASP.", "check_against_measurements": {"summary": "This method failed its check, against 20 barriers for holes by photoemission on MoS₂ and WS₂ of one or more layers. A change of insulator was 1.31 eV off (root mean square), where 0.5 was allowed and predicting no change gives 1.28. The values were 1.0 eV off, and the worst, one each of TiO₂ and ZnO, 2.5 eV. Three changes of channel on silica were 0.95 eV off, against 0.57. Six conduction edges by internal photoemission were from 0.4 eV too low to 1.4 eV too high. These figures are from before hydrogen was tethered to the anions in the melt. The channel's gap, which the barrier for electrons subtracts, is unchecked, as are the density, the permittivity and the bonds.", "properties": {}}, "caveats": ["The barriers rest on the dipoles of the film's faces, which the potential and the assumed amount of hydrogen set, and the standard errors leave that out. The potential feels no long-range field, and nothing keeps a film unpolarised. So a stack's barriers are for the film's middle, between faces whose own can differ by 2 eV. An insulator that is grown on a sheet may meet it quite differently, and its screening of the sheet's gap isn't included.", "A stack has a gap if r²SCAN gives it over 0.3 eV at its one k-point. The others are averaged in, and the mean is unsound if they are the majority.", "By our own rule, a cell is partly crystallised if its cations' strongest Bragg peak is over half a perfect crystal's. Glassy ones have 0.15 to 0.4 of it, and some lie between.", "The hybrid's gaps of these glasses can miss those of real films by about 2 eV either way. Silica's is 9.9 eV against a measured 8.9 (Afanas'ev and Stesmans, 2000).", "The quick quench leaves defects in some films, such as molecules of water, or silicon with under four anions."], "against_photoemission": "This very pair wasn't compared. In the check's SiO₂ on monolayer WS₂, the barrier for holes is 0.97 eV above one group's measured value. In the check's SiO₂ on multilayer WS₂, the insulator's conduction edge over the channel's valence edge is 0.59 eV above one group's measured value, and the barrier for holes is 0.85 eV above one group's measured value. This design may miss by another amount.", "percent_of_stacks_with_a_gap": 100.0, "channel_gap_ev": 2.09, "values": {"electron_barrier_ev": 2.551, "hole_barrier_ev": 4.341, "insulator_gap_ev": 8.981, "density_g_cm3": 2.627, "optical_permittivity": 2.398}, "standard_errors_of_sampling": {"electron_barrier_ev": 0.168, "hole_barrier_ev": 0.168, "insulator_gap_ev": 0.105, "density_g_cm3": 0.036, "optical_permittivity": 0.027}, "standard_deviation_between_stacks_ev": 0.492, "with_the_glass_edges_from": {"r2scan": {"electron_barrier_ev": 1.311, "hole_barrier_ev": 2.178}, "hse06": {"electron_barrier_ev": 1.564, "hole_barrier_ev": 3.007}, "dielectric_dependent_pbe0_at_rest": {"electron_barrier_ev": 2.508, "hole_barrier_ev": 4.477}}, "partly_crystallised_but_counted_with_the_rest": {"stacks": "0 of 16", "cells_of_the_glass": "0 of 6"}, "estimate_for_four_sheets": {"how": "No such stack was calculated. Four free sheets' edges are placed by the potentials at their outermost sheet's atoms, in the monolayer's line-up. They are from a 6×6 k-mesh, which can widen the gap by about 0.1 eV.", "electron_barrier_ev": 2.586, "hole_barrier_ev": 4.722, "channel_gap_ev": 1.674}, "definitions": "The barrier for holes is the channel's valence edge less the insulator's, and that for electrons is the insulator's conduction edge less the channel's. By our own rule, the glass's valence edge passes over one filled level for every 20 anions, which in oxides usually puts it 0.2 to 0.7 eV under the highest, and with nitrogen can put it further. Its conduction edge passes over up to as many empty levels that are spread over fewer than ten atoms.", "run_times": ["r²SCAN and HSE06 on the channel in our DFT code, 2 runs (3 to 12 atoms): 22 to 28 s each on 16 vCPUs (AMD EPYC, Intel Xeon).", "melt, quench and vibrations of the glass with PET-MAD, 6 runs (105 atoms): 2,096 to 2,919 s each on 4 vCPUs (AMD EPYC).", "r²SCAN relaxation of the glass in our DFT code, 6 runs (105 atoms): 147 to 298 s each on 16 vCPUs (AMD EPYC, Intel Xeon).", "levels of the glass in our DFT code, once with HSE06 and twice with dielectric-dependent PBE0, 6 runs (105 atoms): 172 to 448 s each on 16 vCPUs (AMD EPYC, Intel Xeon).", "melt and quench of the film with PET-MAD, 16 runs (132 atoms): 1,744 to 2,681 s each on 4 vCPUs (AMD EPYC).", "relaxation of the sheet on the film with PET-MAD and D3, 16 runs (168 atoms): 298 to 774 s each on 4 vCPUs (AMD EPYC, Intel Xeon).", "r²SCAN+rVV10 relaxation of the stack in our DFT code, 16 runs (168 atoms): 59 to 331 s each on 16 vCPUs (AMD EPYC, Intel Xeon)."]}